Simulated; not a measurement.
{"formula": "SrAg6Sn6", "space_group": "Immm", "property": "optical response and colour of a metal", "method": {"name": "r²SCAN", "program": "dft", "known_error": "In our tests on 21 metals, its reflectance near 633 nm missed the measured one by 4 percentage points in the median, but by 19 to 28 in copper, TiN and AuAl₂, and in an earlier test by 38 in VN."}, "notes": ["The spectrum is that of independent particles, without local fields or spin–orbit coupling. The free electrons' damping isn't calculated, but taken as 0.1 eV. The transitions between bands are smeared by 0.1 eV, and their lifetimes, which would smooth peaks and dips, are left out.", "A reflectance is a flat surface's at normal incidence, and the colour is that of its mirror reflection in daylight. They and ε are means over polarisations. The film is free-standing and has that mean ε, and the sunlight is AM1.5G. The sphere is far smaller than the wavelength, and a value for a range is a mean over photon energy.", "r²SCAN puts the filled d bands of Ag too high, so any transitions from them begin too low, in a true metal by some tenths of an eV.", "The lowest plasmon is taken as the first energy at which ε₁ rises through zero with an ε₂ under 2, or under 5 if that zero is sharp. The strongest peak of energy loss can lie far higher. Over 8 eV ε₁ often grazes zero, so the plasmon can be many eV wide, and another zero could have counted. Its energy hasn't been tested against measurement.", "The remaining notes are on the crystal's structure and ground state.", "r²SCAN puts grey tin, the reference for Sn, about 0.1 eV per atom too far below white tin, the metal (against the real difference in Mehl et al., arXiv:2010.07168). So a metal's formation energy can be about 0.1 eV too high for each Sn atom, as our fit to measured intermetallics also finds, with a wide scatter. That changes its energy above the hull only where elemental Sn is a competing phase."], "values": {"unscreened_plasma_energy_of_free_electrons_eV": 4.84, "least_unscreened_plasma_energy_over_polarisations_eV": 4.4, "polarisation_of_plasmon_and_onset": "along c", "lowest_plasmon_eV": 11.63, "interband_onset_eV": null, "reflectance_percent": {"450 nm": 67, "550 nm": 69, "633 nm": 68, "650 nm": 68}, "permittivity_at_633_nm": {"ε1": -13, "ε2": 26}, "interband_ε2": {"0.5 eV": 110, "0.75 eV": 69, "1 eV": 41, "1.25 eV": 36, "1.5 eV": 33, "2 eV": 26, "3 eV": 13, "5 eV": 3.6}, "plasmonic_quality_−ε1/ε2_at_633_nm": 0.48, "colour_CIELAB": {"L*": 86, "a*": 0, "b*": 1, "C*": 1}, "sunlight_absorbed_by_an_opaque_piece_percent": 29, "daylight_through_a_10_nm_film_percent": 17, "width_of_hyperbolic_range_eV": 0.0, "absorption_of_a_small_sphere_in_water_um2_per_um3": {"400 to 700 nm": 12, "700 to 1350 nm": 3.6}, "mean_interband_ε2_from_800_to_2500_nm": 54}, "structure": {"cell": {"a": 5.981, "b": 9.635, "c": 10.196}, "sites": [["Sr", "2a", 0, 0, 0], ["Ag", "4h", 0, 0.2563, 0.5], ["Ag", "8k", 0.25, 0.25, 0.25], ["Sn", "4g", 0, 0.3482, 0], ["Sn", "4i", 0, 0, 0.3416], ["Sn", "4j", 0.5, 0, 0.1731]], "relaxed_in": "r²SCAN", "starting_structure": "a calculated one from the Alexandria database"}, "ground_state": {"method": "r²SCAN", "program": "dft", "energy_above_hull_meV_per_atom": 71, "magnetic_order": "none"}, "notes_on_the_results": {"notes": ["The free electrons' plasma energy is 4.84 eV (5.0 along a, 4.4 along b and 5.1 along c). The plasmon is given for light polarised along c, where the crystal conducts best. With the transitions between bands, the lowest plasmon lies at 11.63 eV, where that polarisation's ε₁ rises through zero and ε₂, with the free electrons' part, is 0.90.", "For light polarised along c, the ε₂ of the transitions between bands is already over 1 at 0.3 eV, the lowest energy that is looked at, so no onset is given. A clear window, in which it stays under 1 just above the plasmon, is looked for only where the plasmon lies under 5 eV.", "At 633 nm, depending on the polarisation, it reflects 68% along a, 65% along b and 72% along c, a contrast of 6 points by the unrounded values.", "The absorption of a small sphere of it in water has no strong, clear peak between 0.5 and 5 eV, but rises to 146 μm² per μm³ by 5 eV. The sphere's plasmon needs ε₁ near −3.5 and a small ε₂."]}, "run_times": {"this_property": ["r²SCAN single point with independent-particle optics (13 atoms, 256 k-points, 128-point k-mesh for the optics, 194 bands, k·p interpolation between the k-points): 3.3 min on 4 vCPUs (AMD EPYC)."]}}